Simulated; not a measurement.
{"formula": "Cr5Si3B", "space_group": "P6_3/mcm", "property": "phonon-limited electrical resistivity", "method": {"name": "An attempt at harmonic phonons and their coupling to each spin's electrons by linear response in PBEsol, without spin–orbit coupling, and then at the Boltzmann equation with the spins held as they came out, whose result our own script scales to the converged plasma energies", "program": "dft"}, "notes": ["Magnons and disorder of the spins are left out. They add to the resistivity and mix the two spins' currents, the more so the nearer the ordering temperature is, which isn't calculated here.", "These numbers are for spins that are held in order, which can itself make directions differ. If the real crystal orders only below 300 K, or not at all, then at 300 K its current isn't polarised, and any disordered moments may scatter more than the phonons do.", "It's in PBEsol since we don't run r²SCAN's linear response on magnets.", "The remaining notes are on the crystal's structure and ground state.", "r²SCAN puts the magnetic metals Cr, Fe and Co too low in energy beside many of their compounds, so one that has been made can seem unstable, most of all where that element is among its competing phases.", "r²SCAN can give a metal moments that are too large, or that the real one lacks, and can choose the wrong order."], "caution": "Some of these results are doubtful; see the notes after them.", "structure": {"cell": {"a": 6.982, "c": 4.711}, "sites": [["Cr", "4d", "1/3", "2/3", 0], ["Cr", "6g", 0.2469, 0, 0.25], ["Si", "6g", 0.5986, 0, 0.25], ["B", "2b", 0, 0, 0]], "relaxed_in": "r²SCAN", "starting_structure": "a calculated one from the Materials Project"}, "values": {"resistivity_300K_microohm_cm": null}, "ground_state": {"method": "r²SCAN", "program": "dft", "energy_above_hull_meV_per_atom": 35, "magnetic_order": "ferromagnetic"}, "notes_on_the_results": {"notes": ["No value is given. PBEsol loses or turns 74% of its moments, so the response would be of another state than the ground state's. Either state may be the real one.", "The run's numbers follow all the same. They may be far off.", "The DFT code relaxed the crystal again in PBEsol, starting from the ground state's magnetic order, where its volume is 2.8% smaller. The moments within its atoms' spheres are 74% below the ground state's, and its net moment is 1.51 μB per formula unit, against the ground state's 5.21. Linear response gave its harmonic phonons and their coupling to each spin's electrons, on a mesh that stands for a supercell 14 Å wide.", "With the spins held as they came out, the Boltzmann equation gives a perfect crystal 81.5 μΩ cm from phonons at 300 K, as the inverse of its mean conductivity. It is 142 in the plane of a and b, and 44.0 along c. The mean free path, weighted by the current, is 1.68 nm. That is so short that a real crystal's resistivity would begin to saturate.", "Carriers, in PBEsol: those of the majority spin have a plasma energy of 2.09 eV and 0.62 states per eV per atom, with λ = 0.63 and λ_tr = 0.63. Those of the minority have a plasma energy of 2.09 eV and 0.68 states per eV per atom, with λ = 0.84 and λ_tr = 0.86. λ_tr counts each collision by how much it turns the current.", "By Ziman's formula, each spin's conductivity goes as its plasma energy squared over λ_tr. If only phonons scatter, and no collision flips a spin, the current's spin polarisation is then +14% in the mean over directions, and runs from −8% to +28% with the direction.", "By Drude's formula, the resistivity is scaled from the plasma energies on the Fermi surface's mesh to the converged ones. On half as many points along each axis of that mesh, it differs by up to 5%. For any spin that carries much of the current, the full mesh's density of states is within 3% of the converged one. The phonons' own mesh wasn't refined. At q = (0, 0, 0.5) and q = (0.5, 0, 0.5) in the reciprocal axes of the cell that is given, where a distortion would double the primitive cell, the phonons are merely interpolated, so an instability there could be missed."], "on_the_method": {"known_error": "It leaves out magnons and disorder of the spins, and in our tests it gave 0.24 to 0.79 times the measured resistivities of seven magnets that are ordered at 300 K, and Fe's current a polarisation of 21%, against 77% measured in a film (arXiv:2412.20531). Those runs had passed the checks that this one failed."}}, "run_times": {"this_property": ["PBEsol single point, 2 runs (18 atoms, spin-polarised): 11 s (80 k-points) and 41 s (539 k-points) on 4 vCPUs (Intel Xeon).", "PBEsol relaxation (18 atoms, 216 k-points, spin-polarised, 6 steps): 12 s on 16 vCPUs (AMD EPYC).", "PBEsol DFPT electron–phonon coupling with its ground state and Boltzmann resistivity (18 atoms, 96 k-points, 12-point q-mesh, 2,592-point fine k- and q-mesh, spin-polarised): 59 min on 60 vCPUs (Intel Xeon).", "Together these used 59 vCPU-hours."]}}